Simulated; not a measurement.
{"formula": "Si2Se", "space_group": "Cmcm", "property": "point defect", "of": {"defect": "O on Se's site"}, "method": {"name": "HSE06 supercell at one k-point, with the atoms held where r²SCAN+rVV10 left them after a search in PBEsol, and corrected for its size", "program": "VASP 6.6.1, with our DFT code for the band gap and the permittivities, and pydefect 0.10.1 for the correction", "known_error": "This sort of defect wasn't checked systematically, but donors' levels deeper than 0.1 eV were 0.3 eV from measured ones on average, and anion vacancies' 0.5 eV; those tests had no host whose gap r²SCAN closes."}, "notes": ["VASP then ran HSE06 on one of the defect's structures and on the perfect cell, with the atoms held. Those are the states that were stable in r²SCAN or might become so, and the hybrid hasn't tested any other charge. The valence-band top is the perfect cell's highest level, moved by r²SCAN's step from its k-point to the true top, and the gap of 0.5 eV is HSE06's by our DFT code.", "An electron that might trap itself beside it wasn't sought. Only the nearest neighbours are listed, so longer bonds may be left out."], "caution": "Some of these results are doubtful; see the notes after them.", "values": {"host_band_gap_eV": 0.5, "stable_charges": [0], "transition_levels": []}, "structure": {"cell": {"a": 3.909, "b": 19.45, "c": 3.606}, "sites": [["Si", "4c", 0, 0.0371, 0.25], ["Si", "4c", 0, 0.6048, 0.25], ["Se", "4c", 0, 0.3201, 0.25]], "relaxed_in": "r²SCAN+rVV10", "starting_structure": "a calculated one from the Alexandria database"}, "ground_state": {"method": "r²SCAN+rVV10", "program": "our DFT code", "energy_above_hull_meV_per_atom": 53, "magnetic_order": "none"}, "notes_on_the_results": {"notes": ["Charges from +2 to −2 were calculated, in a supercell of 54 atoms whose images lie 10.8 Å apart. There, at one mean-value k-point, away from Γ, VASP relaxed 14 defect structures with PBEsol, and then, with r²SCAN+rVV10, the best at each charge that the defect held. A relaxation stops, often at its first step in the second functional, once it is predicted to gain under 4 meV more in the first or 8 meV in the second, and that gain is counted. One that runs out of steps may have up to 50 meV left. The size correction (after Kumagai and Oba) uses a static permittivity of 7.0 to 10.6 by axis, from our DFT code's perturbation theory with r²SCAN. That functional gives this crystal a direct gap of only 0.07 eV, so the permittivity is a rough one, from a coarse k-mesh that avoids the points of high symmetry.", "The defect is neutral at every Fermi level, with no level found in the gap. No positive state was found to be stable in the gap. No negative state was found to be stable in the gap.", "Counting from the valence-band top, the study from r²SCAN+rVV10's energies, in the same gap, has no level in the gap.", "At a charge of 0, it has 2 Si at 1.69 Å, where Se had 2 Si at 2.32 Å, and lies 0.9 Å off the site.", "In r²SCAN+rVV10 the crystal's bands meet or nearly do, so its step to the valence-band top is rough.", "The remaining notes are on the crystal's structure and ground state.", "The ground state's bands, in r²SCAN+rVV10, touch or overlap only slightly, and that functional can close a real gap."]}, "run_times": {"this_property": ["Our DFT code, r²SCAN single point, 2 runs (6 atoms): 5 s (80 k-points) and 9 s (640 k-points) on 4 vCPUs (AMD EPYC).", "Our DFT code, r²SCAN single point with band energies (6 atoms, 320 k-points, bands at 288 k-points): 5 s on 16 vCPUs (AMD EPYC).", "Our DFT code, r²SCAN single point with band energies (6 atoms, 320 k-points, bands at 4 k-points): 6 s on 4 vCPUs (AMD EPYC).", "Our DFT code, HSE06 single point with band energies, 2 runs (6 atoms, 100 k-points): 16 s (bands at 1 k-point) and 37 s (bands at 4 k-points) on 16 vCPUs (AMD EPYC).", "Our DFT code, r²SCAN single point with band energies (6 atoms, 160 k-points, bands at 4 k-points): 11 s on 4 vCPUs (Intel Xeon Platinum 8124M).", "Our DFT code, r²SCAN DFPT permittivity and Born charges with their ground state (6 atoms, 60 k-points): 2.5 min on 4 vCPUs (Intel Xeon 6975P-C).", "Our DFT code, r²SCAN DFPT Γ-point phonons with their ground state (6 atoms, 60 k-points): 5.3 min on 4 vCPUs (Intel Xeon Platinum 8488C).", "pydefect, finite-size charge corrections, 11 runs: 1 to 4 s each on 4 vCPUs, summing to 29 s.", "Its runs, timed or not, include those on the perfect crystal, and the semilocal search for the defect's structures."]}}